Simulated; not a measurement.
{"formula": "Y3PdAu2In3", "space_group": "P-62m", "property": "electric field gradients and quadrupole couplings", "method": {"name": "r²SCAN", "program": "our DFT code", "known_error": "These runs use's own PAW data, which differ from the ground state's."}, "notes": ["The gradients are for atoms at rest. Vzz is the tensor's principal value of largest size. A coupling is the size of eQVzz/h, for the isotope's tabulated quadrupole moment Q (Stone, IAEA, INDC(NDS)-0833, 2021).", "Spin–orbit coupling is left out, which can move the gradients at and beside Au and In. In our tests it moved some heavy elements' by next to nothing, and Bi's in Bi₂Se₃ by over half."], "caution": "Some of these results are doubtful; see the notes after them.", "values": {"sites": {"Y": {"Vzz_1e21_V_per_m2": -2.73, "asymmetry": 0.76}, "Pd": {"Vzz_1e21_V_per_m2": 6.2, "asymmetry": 0.0, "isotope": "105Pd", "quadrupole_coupling_size_MHz": 98.9, "highest_NQR_line_MHz": 29.7}, "Au": {"Vzz_1e21_V_per_m2": 24.2, "asymmetry": 0.0, "Vzz_axis": "along c", "isotope": "197Au", "quadrupole_coupling_size_MHz": 319, "highest_NQR_line_MHz": 160}, "In": {"Vzz_1e21_V_per_m2": -3.15, "asymmetry": 0.25, "isotope": "115In", "quadrupole_coupling_size_MHz": 58.8, "highest_NQR_line_MHz": 9.76}}}, "structure": {"cell": {"a": 7.747, "c": 3.873}, "sites": [["Y", "3f", 0.4049, 0, 0], ["Pd", "1a", 0, 0, 0], ["Au", "2d", "1/3", "2/3", 0.5], ["In", "3g", 0.7451, 0, 0.5]], "relaxed_in": "r²SCAN", "starting_structure": "a calculated one from the Open Quantum Materials Database"}, "ground_state": {"method": "r²SCAN", "program": "our DFT code", "energy_above_hull_meV_per_atom": 0, "magnetic_order": "none"}, "notes_on_the_results": {"notes": ["By Löwdin's projections in our DFT code, Au's d orbitals hold 9.55 electrons, and dxy + dx²−y² − (dxz + dyz)/2 − dz² is −0.02, with z along the axis of Vzz. These counts move charge from anions to cations, so they compare only between sites with like neighbours, and to about 0.03 electron. A positive imbalance makes Vzz more positive, but uneven p orbitals, which aren't counted, often outweigh it.", "The gradient at Pd is what is left of large parts that cancel. In our repeats of gradients over 0.3 × 10²¹ V/m² that passed our other checks, our DFT code's and VASP's sizes differed by over a quarter at 3 of 36 sites of Pd.", "The gradient at Au is less sure than the known error says. Those of linear gold(I) were 11 to 38% too small, and those of square-planar gold(III) up to 1.9 mm/s off, most of all where the measured one is near zero.", "At Y, Pd and In, a coarser mesh of k-points may change the gradient by up to a quarter, or by 0.04 × 10²¹ V/m² where it is small."]}, "run_times": {"this_property": ["Our DFT code, r²SCAN single point with electric field gradients (9 atoms, 2,541 k-points): 59 s on 4 vCPUs (Intel Xeon).", "Our DFT code, r²SCAN single point with electric field gradients on a coarser k-mesh as a check (9 atoms, 1,377 k-points): 63 s on 4 vCPUs (Intel Xeon).", "Our DFT code, r²SCAN single point (9 atoms, 637 k-points): 41 s on 4 vCPUs (AMD EPYC).", "Together these used 11 vCPU-minutes."]}}